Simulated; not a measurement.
{"formula": "Sr2Pt6SnSi", "space_group": "C2/m", "property": "relaxed structure and formation energy", "method": {"name": "r²SCAN", "program": "our DFT code", "known_error": "On alloys and other crystals with few anions or none in our tests, it missed measured formation enthalpies by 0.05 eV per atom and volumes by 1.5% on average. Its competing phases and elements may have used any of our builds. Put on one zero, their energies agreed within 0.13 meV per atom in nine of ten, but about one magnetic run in fifty ended in another state."}, "notes": ["A learned potential took the relaxation's first steps, and DFT finished it. No distortion of lower symmetry was looked for, except any that an order of spins or orbitals brings, so the crystal may be unstable against one.", "The values with spin–orbit coupling rest on a further run, with no atom moved. All the others leave it out. In our tests on six compounds, our DFT code and VASP differed by 0.01 eV per atom on average in the coupling's effect on the formation energy.", "The hull is built from a list of measured and predicted phases of these elements, in the same method. Most of those were relaxed by a learned potential and then loosely by DFT, which in a few left the potential's cell as it was.", "In our tests the cohesive energies of 22 transition metals missed by 0.4 eV per atom on average, and a compound carries its elements' errors in proportion.", "The states at the Fermi level are averaged over about 0.1 eV.", "A label such as Pt1 counts that element's sites, in the structure's order.", "The formation energy is relative to fcc Sr (ferromagnetic in r²SCAN, unlike the real metal; the moments lower that metal by about 8 meV per Sr atom), fcc Pt, grey Sn and diamond Si.", "Our list of phases has no other structure of this formula, so none was compared.", "r²SCAN puts grey tin, the reference for Sn, about 0.1 eV per atom too far below white tin, the metal (against the real difference in Mehl et al., arXiv:2010.07168). So a metal's formation energy can be about 0.1 eV too high for each Sn atom, as our fit to measured intermetallics also finds, with a wide scatter. That changes its energy above the hull only where elemental Sn is a competing phase."], "values": {"formation_energy_eV_per_atom": -0.793, "energy_above_hull_meV_per_atom": 84, "cohesive_energy_eV_per_atom": 5.35, "band_gap_eV": 0.0, "states_at_fermi_level_per_eV_per_atom": 0.28, "unenhanced_sommerfeld_coefficient_mJ_per_K2_per_mol_of_atoms": 0.66, "density_g_per_cm3": 11.48, "volume_Å3_per_atom": 21.59, "magnetic_order": "none", "formation_energy_with_spin_orbit_eV_per_atom": -0.749, "band_gap_with_spin_orbit_eV": 0.0, "states_at_fermi_level_with_spin_orbit_per_eV_per_atom": 0.3, "dimensions_of_bonding": 3, "is_polar": false, "nearest_neighbours_Å": {"Pt–Si": 2.4, "Pt–Sn": 2.64, "Sr–Pt": 3.15}, "neighbours": {"Sr": "11 Pt at 3.15 to 3.56 Å and 2 Sn at 3.62 Å [1 more Sn at 4.31 Å]", "Pt1": "1 Si at 2.43 Å, 1 Sn at 2.64 Å, 4 Pt (2 at 2.69 and 2 at 2.74 Å) and 3 Sr (2 at 3.15 and 1 at 3.53 Å) [2 more Pt at 3.49 Å]", "Pt2": "1 Si at 2.40 Å, 1 Sn at 2.66 Å, 4 Pt (1 at 2.69, 1 at 2.74 and 2 at 2.80 Å) and 4 Sr (1 at 3.22, 2 at 3.51 and 1 at 3.56 Å)", "Sn": "6 Pt (2 at 2.64 and 4 at 2.66 Å) and 4 Sr at 3.62 Å [2 more Sr at 4.31 Å]", "Si": "6 Pt (4 at 2.40 and 2 at 2.43 Å)"}, "shortest_distances_of_other_pairs_Å": {"Sr–Si": 3.68}, "lowest_mixture_of_other_formulas": [{"formula": "Sr3Pt7Si2", "space_group": "R-3m", "share_of_atoms": 0.4, "formation_energy_eV_per_atom": -0.987, "structure_is_by_analogy": true}, {"formula": "SrPt2", "space_group": "Fd-3m", "share_of_atoms": 0.3, "formation_energy_eV_per_atom": -0.946, "structure_is_from": "the Materials Project"}, {"formula": "PtSn", "space_group": "P6_3/mmc", "share_of_atoms": 0.2, "formation_energy_eV_per_atom": -0.607, "structure_is_from": "the Materials Project"}, {"formula": "Pt2Si", "space_group": "I4/mmm", "share_of_atoms": 0.1, "formation_energy_eV_per_atom": -0.769, "structure_is_from": "the Materials Project"}], "energy_above_that_mixture_meV_per_atom": 84}, "structure": {"cell": {"a": 12.008, "b": 5.597, "c": 8.379, "beta": 129.94}, "sites": [["Sr", "4i", 0.2525, 0, 0.7995], ["Pt", "4i", 0.2545, 0, 0.3801], ["Pt", "8j", 0.0245, 0.2499, 0.2907], ["Sn", "2a", 0, 0, 0], ["Si", "2d", 0, 0.5, 0.5]], "relaxed_in": "r²SCAN", "before_relaxation": {"source": "a calculated one from the Alexandria database", "space_group": "C2/m", "cell": {"a": 12.074, "b": 5.653, "c": 8.423, "beta": 129.86}, "sites": [["Sr", "4i", 0.2535, 0, 0.7981], ["Pt", "4i", 0.2543, 0, 0.3817], ["Pt", "8j", 0.0228, 0.2491, 0.2903], ["Sn", "2a", 0, 0, 0], ["Si", "2d", 0, 0.5, 0.5]]}}, "notes_on_the_results": {"notes": ["No lower state came from starting with parallel spins.", "Its electrons could fill whole bands, but these overlap the next by at least 1.20 eV."]}, "run_times": {"relaxation_and_ground_state": ["The learned potential PET-MAD, first guess at the structure, which DFT may not use (10 atoms): 13 s on 4 vCPUs (AMD EPYC).", "Our DFT code, r²SCAN single point, 2 runs (10 atoms): 23 s (180 k-points, light settings) and 26 s (45 k-points, spin-polarised) on 4 vCPUs (Intel Xeon).", "Our DFT code, r²SCAN single point, 3 runs (10 atoms): from 9 s (180 k-points, spin-polarised, light settings) to 16 s (486 k-points) on 16 vCPUs (Intel Xeon), summing to 39 s.", "Our DFT code, r²SCAN relaxation (10 atoms, 200 k-points, 6 steps): 25 s on 16 vCPUs (Intel Xeon).", "Our DFT code, r²SCAN single point with band energies (10 atoms, 240 k-points, bands at 300 k-points): 19 s on 16 vCPUs (Intel Xeon).", "Our DFT code, r²SCAN single point with density of states (10 atoms, 108 k-points, 864-point k-mesh for the density of states): 25 s on 16 vCPUs (Intel Xeon).", "Our DFT code, r²SCAN+SOC single point with density of states (10 atoms, 108 k-points, 864-point k-mesh for the density of states): 1.9 min on 16 vCPUs (Intel Xeon).", "Together these used 63 vCPU-minutes."]}}